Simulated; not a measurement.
{"property": "migration barrier, by several methods", "host": "In2O3", "host_structure": "bixbyite", "defect": "interstitial Li", "charge": 1, "unpaired_electrons": 0, "definition": "The highest point of the lowest path that was found on which the guest can travel without end in at least one direction, counted from the defect's lowest form (a form is a relaxed local minimum), at a fixed charge and spin. As for diffusion in equilibrium, the path needn't pass through that form, though a guest that starts there has to get out of it first. The guest may take a host atom's site while that atom stays beside it (within 3.3 Å for the lowest form, unless the path has a lower one, and about 4.7 Å on the way, or 0.3 Å more in the larger cell). It leaves out the energy to form the defect, and any trapping at others. That path is r²SCAN's, for travel in all three dimensions. Only this charge was tried. It needn't be the stable one at a given Fermi level.", "in_every_method": "The structures are r²SCAN's, in fixed supercells on the host's r²SCAN lattice, and the other methods' values are at those. A method shares the doubts of those that it builds on. There is no zero-point, thermal or spin–orbit term, and the two functionals have no added dispersion term. The values are for supercells with no spin polarisation, and a state with opposite moments on two parts of the defect can be lower. A charged cell has a uniform background, and no correction, which would nearly cancel in a barrier.", "check_against_measurements": "The only measured barriers of interstitials in oxides were of H, Li and He in TiO₂, SnO₂ and In₂O₃. The methods agreed far better with each other than with those. The search can miss a lower form or path, which no later method would mend, and a measured barrier can include trapping or be along a harder direction.", "methods": [{"method": "r²SCAN", "program": "dft", "how": "Plane-wave PAW DFT, on the host's r²SCAN lattice, with the supercell fixed and all atoms free. Forms were relaxed from many starts and joined by climbing-image elastic bands, in r²SCAN at 420 eV, in 80 sites with one mean-value k-point. The search then went on from its low forms and hops in 320 sites with one mean-value k-point. In all it took 82 relaxations and 28 bands in r²SCAN. r²SCAN's barrier is from single points on the deciding structures, at 520 eV with 2×2×2 k-points. Those runs were made earlier, and aren't among the times below.", "known_error": "It missed 5 measured barriers in oxides by 0.42 eV on average (at worst 1.16 too low).", "barrier_eV": 0.44}, {"method": "HSE06", "program": "dft", "how": "r²SCAN's value, plus the change from r²SCAN to HSE06 in self-consistent single points, in 80 sites at 520 eV with one mean-value k-point.", "known_error": "It missed 5 measured barriers in oxides by 0.44 eV on average (at worst 1.17 too low).", "barrier_eV": 0.48}, {"method": "RPA+ on r²SCAN's orbitals", "program": "dft", "how": "r²SCAN's value, plus the change from r²SCAN to exact exchange with random-phase correlation and a local short-range correction, evaluated once on r²SCAN's orbitals. That is for the whole cell of 80 sites at 500 eV, without the cores' correlation, at the one k-point (½, ½, 0).", "known_error": "It missed 5 measured barriers in oxides by 0.47 eV on average (at worst 1.16 too low). Another k-point moved its change by up to 0.24 eV in a test with a small gap, and by 0.03 or less in four others.", "barrier_eV": 0.46, "each_run_with_its_scf": ["20.7 minutes on 32 vCPUs, with 20 GiB", "19.0 minutes on 32 vCPUs, with 20 GiB"]}, {"method": "RPA+ on HSE06's orbitals", "program": "dft", "how": "HSE06's value, plus the change from HSE06 to exact exchange with random-phase correlation and a local short-range correction, evaluated once on HSE06's orbitals. That is for the whole cell of 80 sites at 500 eV, without the cores' correlation, at the one k-point (½, ½, 0).", "known_error": "It missed 5 measured barriers in oxides by 0.47 eV on average (at worst 1.16 too low). Other k-points moved its change by up to 0.05 eV in five hops in Si and Ge.", "barrier_eV": 0.46, "each_run_with_its_scf": ["27.4 minutes on 32 vCPUs, with 29 GiB", "25.7 minutes on 32 vCPUs, with 29 GiB"]}, {"method": "CCSD(T) embedded in RPA+", "program": "dft", "how": "The value in RPA+ on HSE06's orbitals, plus the change when coupled cluster with singles, doubles and perturbative triples replaces it for 34 electrons on and around 1 Li and 4 O, in the same cell and at the same k-point. It keeps about 8 to 11 virtual natural orbitals for each occupied one, with an MP2 correction for more. The rest of the crystal stays in RPA+.", "known_error": "It missed 5 measured barriers in oxides by 0.46 eV on average (at worst 1.13 too low). A larger region or more virtual orbitals moved it by up to 0.03 eV in five simple closed-shell hops.", "barrier_eV": 0.47, "each_run_with_its_scf_and_rpa": ["34.1 minutes on 32 vCPUs, with 32 GiB", "43.3 minutes on 32 vCPUs, with 32 GiB"]}], "warnings_in_those_runs": {"correlation_precision": "With these settings, the correlated method runs partly below double precision."}, "structures": {"about": "r²SCAN's places in the smaller cell, in Å, of the atoms near the change, at the minimum and then at the saddle, where like atoms are paired by nearness. The saddle needn't lie beside the minimum, so the arrows needn't show a single hop, and an atom's periodic image may be nearer to the guest than the place that is shown. A star marks CCSD(T)'s region.", "unit_cell_ang": [[10.157, 0.0, 0.0], [0.0, 10.157, 0.0], [0.0, 0.0, 10.157]], "supercell_ang": [[0.0, 10.157, 0.0], [10.157, 0.0, 0.0], [0.0, 0.0, -10.157]], "atoms": ["Li* 0.00 0.00 0.00 → 0.79 -0.61 -0.76", "O* 0.95 -1.09 1.09 → 0.98 -1.10 1.01", "O* -0.96 -1.09 -1.09 → -0.92 -1.10 -1.15", "O* 1.31 1.12 -1.13 → 1.36 1.11 -1.20", "O* -1.32 1.12 1.13 → -1.40 1.20 1.17", "In 2.63 0.27 0.36 → 2.70 0.35 0.41", "In -0.06 0.27 -2.65 → -0.16 0.38 -2.77", "In -0.01 -2.72 0.00 → -0.07 -2.78 0.05", "In -0.01 2.54 0.00 → 0.00 2.43 -0.01", "O 1.36 1.67 1.57 → 1.39 1.67 1.56", "In 0.05 0.27 2.65 → 0.02 0.24 2.52", "O -1.37 1.67 -1.57 → -1.37 1.68 -1.60", "In -2.63 0.27 -0.36 → -2.55 0.24 -0.35", "O 1.32 -1.17 -3.52 → 1.29 -1.13 -3.50", "O 3.66 -0.72 -1.20 → 3.64 -0.71 -1.18", "O 1.34 -3.42 -1.57 → 1.32 -3.40 -1.55", "In 2.87 -2.29 -2.54 → 2.86 -2.29 -2.55"]}, "run_times": ["r²SCAN single point, in the DFT code, 2 runs (81 atoms): 8 to 10 s each on 16 vCPUs (AMD EPYC).", "HSE06 single point, in the DFT code, 2 runs (81 atoms): 40 to 44 s each on 16 vCPUs (AMD EPYC).", "RPA+ single point on r²SCAN's orbitals, in the DFT code, 2 runs (81 atoms): 1,140 to 1,245 s each on 32 vCPUs (AMD EPYC).", "RPA+ single point on HSE06's orbitals, in the DFT code, 2 runs (81 atoms): 1,545 to 1,648 s each on 32 vCPUs (AMD EPYC).", "CCSD(T) within RPA+ single point on HSE06's orbitals, in the DFT code, 2 runs (81 atoms): 2,049 to 2,597 s each on 32 vCPUs (AMD EPYC)."]}